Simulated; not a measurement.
{"formula": "Lu2Ru2O7", "space_group": "Fd-3m", "property": "relaxed structure and formation energy", "method": {"name": "r²SCAN", "program": "dft", "known_error": "On oxides and halides in our tests, it missed measured formation enthalpies by 0.07 eV per atom and volumes by 1% on average. Its competing phases and elements may have used one too. Put on one zero, their energies agreed within 0.13 meV per atom in nine of ten, but about one magnetic run in fifty ended in another state."}, "notes": ["A learned potential took the relaxation's first steps, and DFT finished it. No distortion of lower symmetry was looked for, except any that an order of spins or orbitals brings, so the crystal may be unstable against one.", "The hull is built from a list of measured and predicted phases of these elements, in the same method. Most of those were relaxed by a learned potential and then loosely by DFT, which in a few left the potential's cell as it was.", "In our tests the cohesive energies of 22 transition metals missed by 0.4 eV per atom on average, and a compound carries its elements' errors in proportion.", "A label such as O1 counts that element's sites, in the structure's order.", "The formation energy is relative to hcp Lu (ferromagnetic in r²SCAN, unlike the real metal; the moments lower that metal by about 25 meV per Lu atom), hcp Ru and O₂ molecules.", "Our list of phases has no other structure of this formula, so none was compared.", "Its gap is called direct or indirect in the zone of the magnetic cell, which is twice as large as the crystal's primitive cell and folds its bands.", "The calculation leaves out spin–orbit coupling, which is strong on Ru, and can change or remove the moments, and with them the order and any gap.", "r²SCAN can choose the wrong magnetic order, or give one to a crystal that really has none."], "caution": "Some of these results are doubtful; see the notes after them.", "structure": {"origin_choice": 2, "cell": {"a": 10.051}, "sites": [["Lu", "16c", 0, 0, 0], ["Ru", "16d", 0.5, 0.5, 0.5], ["O", "8a", 0.125, 0.125, 0.125], ["O", "48f", 0.4111, 0.125, 0.125]], "relaxed_in": "r²SCAN", "before_relaxation": {"source": "a calculated one from the Materials Project", "space_group": "Fd-3m", "origin_choice": 2, "cell": {"a": 10.09}, "sites": [["Lu", "16c", 0, 0, 0], ["Ru", "16d", 0.5, 0.5, 0.5], ["O", "8a", 0.125, 0.125, 0.125], ["O", "48f", 0.4113, 0.125, 0.125]]}}, "values": {"formation_energy_eV_per_atom": -2.421, "energy_above_hull_meV_per_atom": 0, "cohesive_energy_eV_per_atom": 6.16, "band_gap_eV": 0.12, "gap_is_direct": false, "least_direct_gap_eV": 0.33, "density_g_per_cm3": 8.69, "volume_Å3_per_atom": 11.54, "magnetic_order": "antiferromagnetic", "kind_of_order_is_decided_in_this_method": false, "net_moment_μB_per_formula_unit": 0.0, "dimensions_of_bonding": 3, "is_polar": false, "nearest_neighbours_Å": {"Ru–O": 1.99, "Lu–O": 2.18}, "neighbours": {"Lu": "8 O (2 at 2.18 and 6 at 2.40 Å) [distorted LuO₈ cube]", "Ru": "6 O at 1.99 Å [RuO₆ octahedron, angles 80 to 100°]", "O1": "4 Lu at 2.18 Å", "O2": "2 Ru at 1.99 Å (127° apart) and 2 Lu at 2.40 Å"}, "shortest_distances_of_other_pairs_Å": {"Lu–Lu": 3.55, "Lu–Ru": 3.55, "Ru–Ru": 3.55}, "lowest_mixture_of_other_formulas": [{"formula": "RuO2", "space_group": "P4_2/mnm", "share_of_atoms": 0.545, "formation_energy_eV_per_atom": -1.193, "structure_is_from": "the Materials Project"}, {"formula": "Lu2O3", "space_group": "Ia-3", "share_of_atoms": 0.455, "formation_energy_eV_per_atom": -3.86, "structure_is_from": "the Materials Project"}], "energy_above_that_mixture_meV_per_atom": -16}, "notes_on_the_results": {"notes": ["Through its 8 O, Lu shares edges with 6 Lu and 6 Ru. Through its 6 O, Ru shares edges with 6 Lu, and corners with 6 Ru (Ru–O–Ru 127°).", "The relaxed crystal is itself among the listed phases, one from the Materials Project, and the Materials Project or the COD lists a sample in its space group.", "The magnetic order is undecided, since the states that were compared may fill their orbitals differently.", "In its magnetic order, a distortion shifts atoms by up to 0.02 Å, which is averaged out in the structure that is given.", "Without a U, the gap in r²SCAN of a compound with moments on an open d shell can be several times too narrow."]}, "run_times": {"relaxation_and_ground_state": ["r²SCAN single point, 4 runs (22 atoms): from 10 s (5×5×5 k-mesh, light settings) to 20 s (128 k-points, spin-polarised, light settings) on 4 vCPUs (AMD EPYC), summing to 62 s.", "r²SCAN single point, 10 runs (spin-polarised): from 8 s (22 atoms, 5×5×5 k-mesh, light settings) to 67 s (44 atoms, 245 k-points) on 16 vCPUs (AMD EPYC), summing to 4.5 min.", "r²SCAN relaxation, 3 runs (spin-polarised): from 13 s (22 atoms, 6×6×6 k-mesh, 5 steps) to 1.7 min (44 atoms, 72 k-points, 6 steps) on 16 vCPUs (AMD EPYC), summing to 3.1 min.", "r²SCAN single point with band energies, 2 runs (44 atoms, 72 k-points, spin-polarised): 51 s (bands at 8 k-points) and 97 s (bands at 48 k-points) on 16 vCPUs (AMD EPYC).", "Together these used 2.8 vCPU-hours."]}}